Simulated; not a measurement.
{"formula": "Pd3PtAu6", "space_group": "P2_1/m", "property": "orbital make-up of the electronic states", "method": {"name": "r²SCAN, with Löwdin's projections of the states", "program": "our DFT code", "known_error": "In our tests on 61 crystals, our DFT code and VASP agreed within 0.05 eV on a centre and 1 point on a share nine times in ten, but another choice of orbitals often changes a share by 10 to 60% of itself, and typically moves a centre by 0.1 eV, or by 0.3 for an early metal's d and 0.7 for a metal's p."}, "notes": ["Our DFT code projects the states on free atoms' orbitals, made orthogonal by Löwdin's method, and our own script averages over energy, so counts and shares are approximate.", "A shell's centre is the mean energy of the middle 80% of its filled states, over all its element's atoms, and its marks are the means around their 10% and 90% points. Its count includes its share of the bonds, so a formally empty shell has one too.", "Energies are from the Fermi level, and states are counted down to −12 eV. A shell may have gaps between its marks, so its centre is a mean and needn't be a level. Weight in a distant band can pull a mark far out, and the centre too.", "Densities of states are of both spins, and are converged to about 5%, except beside narrow peaks and in dips. Those at the Fermi level are averaged over about 0.1 eV, so beside a steep edge they take in its tail.", "The rest of the states lies in shells that aren't named, such as most elements' outer s, or in no orbital, as between the atoms. Most metals' empty p shells aren't projected on, so their neighbours' counts and shares take in part of that weight.", "These states are calculated without spin–orbit coupling, which would split Au 5d and Pt 5d."], "structure": {"cell": {"a": 5.705, "b": 4.046, "c": 14.251, "beta": 90.35}, "sites": [["Pd", "2e", 0.1267, 0.25, 0.2496], ["Pd", "2e", 0.1307, 0.25, 0.8518], ["Pd", "2e", 0.6284, 0.25, 0.4497], ["Pt", "2e", 0.6203, 0.25, 0.0484], ["Au", "2e", 0.1203, 0.25, 0.0511], ["Au", "2e", 0.1205, 0.25, 0.6527], ["Au", "2e", 0.1302, 0.25, 0.4503], ["Au", "2e", 0.6197, 0.25, 0.6487], ["Au", "2e", 0.6295, 0.25, 0.2474], ["Au", "2e", 0.6293, 0.25, 0.8503]], "relaxed_in": "r²SCAN", "starting_structure": "a calculated one from the Alexandria database"}, "values": {"filled_shells": {"Pd 4d": {"electrons_per_atom": 9.4, "centre_eV": -2.07, "lower_mark_eV": -4.8, "upper_mark_eV": -0.6}, "Pt 5d": {"electrons_per_atom": 9.1, "centre_eV": -2.5, "lower_mark_eV": -5.4, "upper_mark_eV": -0.5}, "Au 5d": {"electrons_per_atom": 9.7, "centre_eV": -4.08, "lower_mark_eV": -5.9, "upper_mark_eV": -1.5}}, "states_at_the_fermi_level_per_eV_per_atom": 0.4, "mean_states_per_eV_per_atom_in_ranges_from_the_fermi_level": {"−1.5 to 0 eV": 1.45, "−0.3 to 0 eV": 0.44, "0 to 0.3 eV": 0.41, "0 to 1.5 eV": 0.29}, "shares_at_the_fermi_level_percent": {"Pd 4d": 30, "Au 5d": 19, "Pt 5d": 19, "the rest": 32}, "states_at_the_fermi_level_per_eV_per_atom_of_its_element": {"Pd 4d": 0.4, "Pt 5d": 0.74, "Au 5d": 0.13}}, "ground_state": {"method": "r²SCAN", "program": "our DFT code", "energy_above_hull_meV_per_atom": 29, "magnetic_order": "none"}, "notes_on_the_results": {"notes": ["Within 1.5 eV of the Fermi level the density of states, per eV and atom and averaged over about 0.1 eV, is highest (1.90) at −1.10 eV. Within 1.5 eV of the Fermi level it is lowest (0.22) at +0.65 eV."]}, "run_times": {"this_property": ["Our DFT code, r²SCAN single point with density of states (20 atoms, 162 k-points, 960-point k-mesh for the density of states): 4.4 min on 16 vCPUs (Intel Xeon)."]}}